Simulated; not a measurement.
{"formula": "Mg2HfZr4", "space_group": "Cmmm", "property": "Bader charges", "method": {"name": "r²SCAN, with Bader's analysis of the density", "program": "our DFT code", "known_error": "In our tests on over 100 crystals, our DFT code's and VASP's mean charges of an element differed by 0.01 e in the median, and by about 0.3 e at most, in perchlorates, where our DFT code's match a calculation with all the electrons."}, "notes": ["Sites are numbered by element in the order of the structure's list, and are given only where an element's atoms differ by 0.05 e or more.", "A Bader charge is not an oxidation state: in a salt it's usually smaller, and in an alloy it also counts how the atoms share the space.", "Our own script averages the atoms' charges, and gives any maximum of the density on a bond between two like atoms of a non-metal or metalloid to those atoms.", "Electrons between the atoms, as in an electride, count as an atom's unless the density has a maximum there.", "The values leave out spin–orbit coupling."], "values": {"mean_charges_e": {"Mg": 0.47, "Hf": -0.34, "Zr": -0.15}, "charges_of_unlike_sites_e": {"Zr1": 0.28, "Zr2": -0.58}, "mean_basin_volumes_Å3": {"Mg": 19.2, "Hf": 24.3, "Zr": 25.5}}, "structure": {"cell": {"a": 3.137, "b": 33.626, "c": 3.119}, "sites": [["Mg", "4i", 0, 0.2087, 0], ["Hf", "2c", 0.5, 0, 0.5], ["Zr", "4i", 0, 0.0678, 0], ["Zr", "4j", 0, 0.3639, 0.5]], "relaxed_in": "r²SCAN", "starting_structure": "a calculated one from the Alexandria database"}, "ground_state": {"method": "r²SCAN", "program": "our DFT code", "energy_above_hull_meV_per_atom": 99, "magnetic_order": "none"}, "run_times": {"this_property": ["Our DFT code, r²SCAN single point with Bader charges (7 atoms, 484 k-points): 22 s on 4 vCPUs (AMD EPYC)."]}}